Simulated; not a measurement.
{"formula": "Cr6CN3", "space_group": "R3", "property": "orbital make-up of the electronic states", "method": {"name": "r²SCAN, with Löwdin's projections of the states", "program": "our DFT code", "known_error": "In our tests on 61 crystals, our DFT code and VASP agreed within 0.05 eV on a centre and 1 point on a share nine times in ten, but another choice of orbitals often changes a share by 10 to 60% of itself, and typically moves a centre by 0.1 eV, or by 0.3 for an early metal's d and 0.7 for a metal's p."}, "notes": ["Our DFT code projects the states on free atoms' orbitals, made orthogonal by Löwdin's method, and our own script averages over energy, so counts and shares are approximate.", "A shell's centre is the mean energy of the middle 80% of its filled states, over all its element's atoms, and its marks are the means around their 10% and 90% points. Its count includes its share of the bonds, so a formally empty shell has one too.", "What a shell has below the lowest energy that is counted, as in the 2s bands of N, O and F, is left out, so its count can be short.", "Energies are from the Fermi level, and states are counted down to −12 eV. A shell may have gaps between its marks, so its centre is a mean and needn't be a level. Weight in a distant band can pull a mark far out, and the centre too.", "Densities of states are of both spins, and are converged to about 5%, except beside narrow peaks and in dips. Those at the Fermi level are averaged over about 0.1 eV, so beside a steep edge they take in its tail.", "The rest of the states lies in shells that aren't named, such as most elements' outer s, or in no orbital, as between the atoms. Most metals' empty p shells aren't projected on, so their neighbours' counts and shares take in part of that weight.", "The remaining notes are on the crystal's structure and ground state.", "r²SCAN can give a metal moments that are too large, or that the real one lacks, and can choose the wrong order.", "r²SCAN puts the magnetic metals Cr, Fe and Co too low in energy beside many of their compounds, so this crystal's energy above the hull may be too high."], "caution": "The crystal's structure or ground state is in some doubt; see the notes after the results.", "structure": {"cell": {"a": 4.883, "c": 14.08}, "sites": [["Cr", "9b", -0.0021, 0.6779, 0], ["Cr", "9b", 0.0165, 0.3457, 0.1676], ["C", "3a", 0, 0, 0.9069], ["N", "3a", 0, 0, 0.0929], ["N", "3a", 0, 0, 0.4074], ["N", "3a", 0, 0, 0.5928]], "relaxed_in": "r²SCAN", "starting_structure": "a calculated one from the Alexandria database"}, "values": {"filled_shells": {"Cr 3d": {"electrons_per_atom": 4.8, "centre_eV": -2.67, "lower_mark_eV": -6.5, "upper_mark_eV": -0.6}, "C 2p": {"electrons_per_atom": 3.3, "centre_eV": -4.79, "lower_mark_eV": -7.0, "upper_mark_eV": -2.3}, "N 2p": {"electrons_per_atom": 4.1, "centre_eV": -6.21, "lower_mark_eV": -7.7, "upper_mark_eV": -3.3}}, "states_at_the_fermi_level_per_eV_per_atom": 0.42, "mean_states_per_eV_per_atom_in_ranges_from_the_fermi_level": {"−1.5 to 0 eV": 0.7, "−0.3 to 0 eV": 0.47, "0 to 0.3 eV": 0.5, "0 to 1.5 eV": 0.66}, "shares_at_the_fermi_level_percent": {"Cr 3d": 88, "N 2p": 6, "C 2p": 2, "the rest": 4}, "states_at_the_fermi_level_per_eV_per_atom_of_its_element": {"Cr 3d": 0.62, "C 2p": 0.089, "N 2p": 0.08}}, "ground_state": {"method": "r²SCAN", "program": "our DFT code", "energy_above_hull_meV_per_atom": 189, "magnetic_order": "antiferromagnetic"}, "notes_on_the_results": {"notes": ["Within 1.5 eV of the Fermi level the density of states, per eV and atom and averaged over about 0.1 eV, is highest (0.88) at +0.45 eV. Within 1.5 eV of the Fermi level it is lowest (0.41) at +0.05 eV.", "The remaining notes are on the crystal's structure and ground state.", "A non-collinear magnetic order, of which none was calculated, is likely to be lower.", "In its magnetic order, a distortion strains the crystal by up to 1.3% and shifts atoms by up to 0.04 Å, which is averaged out in the structure that is given."]}, "run_times": {"this_property": ["Our DFT code, r²SCAN single point with density of states (20 atoms, 245 k-points, 1,404-point k-mesh for the density of states, spin-polarised): 4.4 min on 16 vCPUs (AMD EPYC)."]}}